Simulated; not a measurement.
{"series": "Impurities in place of O in the middle of the oxide, in a stack of amorphous Al₂O₃ between TiN(001) electrodes with 5.2 more O per nm², by the element", "what_changes": "the element", "about": "These values are gathered from the members' own records, and the series may have further members that aren't given here. A pair of members is compared in the methods that have both. The methods disagree on it if two put it in opposite orders, each by more than any stated margin, and it's otherwise too close to tell if one is within that margin. Signs are counted likewise. A percentage is null where the mean size is within the margin. Agreement between methods doesn't show that they're right.", "quantities": [{"quantity": "the formation energy at the electrode's Fermi level, with atoms from their elements, in eV", "methods_and_checks": ["Plane-wave PAW DFT, with waves that fade out about a cutoff of 510 eV and end at 561, a shifted 2×2×1 k-mesh and 0.2 eV of Gaussian smearing, extrapolated to none. The meta-GGA r²SCAN relaxed all the atoms, and so did the screened hybrid HSE06 for a defect that was put over 3.5 Å into the oxide. The other values, with the meta-GGA LAK's and the GGA PBEsol's, are single points on r²SCAN's structures. Each functional's last run had a search for lower electronic states, and a free spin unless a note says otherwise. A hybrid gives the oxide the widest gap of these, and is the least suited to the metal. Against 10 measured barriers for electrons, in stacks with stoichiometric interfaces, HSE06 was 1.34 eV off on average (42% of their size), mostly too low. That failed our check, as it did no better between like cases than predicting no change. Against 8 measured barriers for electrons, in stacks with oxidised interfaces, HSE06 was 0.80 eV off on average (25% of their size), mostly too low. That failed our check, as it did no better between like cases than predicting no change. A defect's shift of the barrier had the measured sign in 9 of 9 cases in HSE06, as a median over sites, though 7 of those medians were under 0.1 eV. No formation energy or size of a shift was checked. The cell is neutral, so any charge on the defect comes from the electrodes, whose Fermi level sets it. Every value is for this cell's 8.6 × 10¹³ defects per cm², with no correction to a lone defect. Inside the oxide that density favours smaller charges, lowers a positive defect's levels and raises a negative one's. No value has vibrations or temperature. The site lies 8.9 Å from the electrode's outer plane at interface 1, in the amorphous Al₂O₃, where O288 had three Al."], "members": [{"member": "C", "note": "Its charge state is +2 in HSE06, LAK and r²SCAN. In r²SCAN O260 has left its site, 8.6 Å from the electrode's outer plane at interface 1, in the amorphous Al₂O₃, for a place 1.8 Å away and 8.8 Å from the electrode's outer plane at interface 1, in the amorphous Al₂O₃. So the values are of the defect together with that rearrangement. In HSE06 and r²SCAN the bonding also changed over 5 Å from the defect (O151–Al295, O151–Al206, Al212–O305 and Al249–O278), which is particular to this model, and the bands' shifts include that dipole. By a continuum model that is good to about a factor of two, with a charge of +2 its periodic copies raise the formation energy by roughly 0.5 eV, against a lone defect's between the same electrodes."}, {"member": "H", "note": "Its charge state is +1 in HSE06, LAK and r²SCAN. In r²SCAN Al287 has left its site, 9.0 Å from the electrode's outer plane at interface 1, in the amorphous Al₂O₃, for a place 1.7 Å away and 8.0 Å from the electrode's outer plane at interface 1, in the amorphous Al₂O₃. So the values are of the defect together with that rearrangement. In HSE06 and r²SCAN the bonding also changed over 5 Å from the defect (Al148–O290, O232–Al262, Al257–O310 and Al280–O297), which is particular to this model, and the bands' shifts include that dipole. By a continuum model that is good to about a factor of two, with a charge of +1 its periodic copies raise the formation energy by roughly 0.1 eV, against a lone defect's between the same electrodes."}, {"member": "N", "note": "Its charge state is 0 in HSE06, LAK and r²SCAN. In HSE06 charge −1 is only 0.08 eV higher, and may well be the lower for a lone defect.", "HSE06": 5.04, "LAK": 5.05, "r²SCAN": 5.01}]}]}